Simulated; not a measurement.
{"formula": "ZnIn2Bi", "space_group": "P4/mmm", "property": "electric field gradients and quadrupole couplings", "method": {"name": "r²SCAN+rVV10", "program": "dft", "known_error": "In our tests on 74 crystals, 83 quadrupole couplings of various elements lay typically 10% from the measured ones, and within 25% four times in five, though small ones can be far off."}, "notes": ["The gradients are for atoms at rest. Vzz is the tensor's principal value of largest size. A coupling is the size of eQVzz/h, for the isotope's tabulated quadrupole moment Q (Stone, IAEA, INDC(NDS)-0833, 2021, and for Bi arXiv:2503.19488). The gradients are calculated with harder PAW data than usual, which can change the gradients at elements other than Bi by about a tenth.", "Spin–orbit coupling is left out, which can move the gradients at and beside In and Bi. In our tests it moved some heavy elements' by next to nothing, and Bi's in Bi₂Se₃ by over half."], "caution": "Some of these results are doubtful; see the notes after them.", "structure": {"cell": {"a": 3.374, "c": 8.61}, "sites": [["Zn", "1a", 0, 0, 0], ["In", "2h", 0.5, 0.5, 0.2095], ["Bi", "1b", 0, 0, 0.5]], "relaxed_in": "r²SCAN+rVV10", "starting_structure": "a calculated one from the Alexandria database"}, "values": {"sites": {"Zn": {"Vzz_1e21_V_per_m2": -0.53, "asymmetry": 0.0, "isotope": "67Zn", "quadrupole_coupling_size_MHz": 1.56, "highest_NQR_line_MHz": 0.467}, "In": {"Vzz_1e21_V_per_m2": null}, "Bi": {"Vzz_1e21_V_per_m2": -21.6, "asymmetry": 0.0, "Vzz_axis": "along c", "isotope": "209Bi", "quadrupole_coupling_size_MHz": 220, "highest_NQR_line_MHz": 36.7}}}, "ground_state": {"method": "r²SCAN+rVV10", "program": "dft", "energy_above_hull_meV_per_atom": 139, "magnetic_order": "none"}, "notes_on_the_results": {"notes": ["In 10²¹ V/m², Vzz comes out as +0.42 (asymmetry 0.00) at In. That isn't given as a value, since it changes much with the k-points.", "By Löwdin's projections, Bi's p orbital along the axis of Vzz holds 1.05 electrons, and the two across it 0.97 each on average. These counts move charge from anions to cations, so they compare only between sites with like neighbours, and to about 0.03 electron. In our tests an imbalance of under 0.2 electron followed the gradient poorly.", "At Zn, a coarser mesh of k-points may change the gradient by up to a quarter, or by 0.04 × 10²¹ V/m² where it is small."]}, "run_times": {"this_property": ["r²SCAN+rVV10 single point with electric field gradients, 2 runs (4 atoms, 800 eV cutoff): 18 s (4,046 k-points) and 46 s (10,368 k-points) on 16 vCPUs (AMD EPYC).", "r²SCAN+rVV10 single point (4 atoms, 2,250 k-points): 22 s on 4 vCPUs (AMD EPYC).", "Together these used 19 vCPU-minutes."]}}